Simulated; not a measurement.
{"formula": "RbKZrF6", "space_group": "P-31c", "property": "orbital make-up of the electronic states", "method": {"name": "r²SCAN, with Löwdin's projections of the states", "program": "our DFT code", "known_error": "In our tests on 61 crystals, our DFT code and VASP agreed within 0.05 eV on a centre and 1 point on a share nine times in ten, but another choice of orbitals often changes a share by 10 to 60% of itself, and typically moves a centre by 0.1 eV, or by 0.3 for an early metal's d and 0.7 for a metal's p."}, "notes": ["Our DFT code projects the states on free atoms' orbitals, made orthogonal by Löwdin's method, and our own script averages over energy, so counts and shares are approximate.", "A shell's centre is the mean energy of the middle 80% of its filled states, over all its element's atoms, and its marks are the means around their 10% and 90% points. Its count includes its share of the bonds, so a formally empty shell has one too.", "What a shell has below the lowest energy that is counted, as in the 2s bands of N, O and F, is left out, so its count can be short.", "Energies are from the valence-band top, and states are counted down to −12 eV, or −17 for Rb 4p and K 3p. A shell may have gaps between its marks, so its centre is a mean and needn't be a level. Weight in a distant band can pull a mark far out, and the centre too.", "The shares of the highest filled and the lowest empty state are means over any states that are degenerate with them. Those within 0.3 eV can differ, since a flatter band nearby can outweigh that state.", "The rest of the states lies in shells that aren't named, such as most elements' outer s, or in no orbital, as between the atoms. At the lowest empty state it is so large that the named shells are a poor description. Most metals' empty p shells aren't projected on, so their neighbours' counts and shares take in part of that weight.", "These states are calculated without spin–orbit coupling, which would split Rb 4p.", "The remaining notes are on the crystal's structure and ground state.", "The gap of a halide in r²SCAN is typically 25 to 35% too narrow, by our tests."], "structure": {"cell": {"a": 6.448, "c": 10.286}, "sites": [["Rb", "2b", 0, 0, 0], ["K", "2c", "1/3", "2/3", 0.25], ["Zr", "2d", "2/3", "1/3", 0.25], ["F", "12i", 0.0709, 0.4079, 0.6413]], "relaxed_in": "r²SCAN", "starting_structure": "a calculated one from the Alexandria database"}, "values": {"filled_shells": {"Rb 4p": {"electrons_per_atom": 6.0, "centre_eV": -6.12, "lower_mark_eV": -6.2, "upper_mark_eV": -6.0}, "K 3p": {"electrons_per_atom": 6.0, "centre_eV": -8.91, "lower_mark_eV": -9.0, "upper_mark_eV": -8.9}, "Zr 4d": {"electrons_per_atom": 1.5, "centre_eV": -1.8, "lower_mark_eV": -2.2, "upper_mark_eV": -1.5}, "F 2p": {"electrons_per_atom": 5.6, "centre_eV": -0.79, "lower_mark_eV": -1.9, "upper_mark_eV": -0.1}}, "shares_within_0.3_eV_of_the_valence_band_top_percent": {"F 2p": 99, "the rest": 1}, "shares_within_0.3_eV_of_the_conduction_band_bottom_percent": {"Zr 4d": 80, "F 2p": 15, "the rest": 5}, "shares_of_the_highest_filled_state_percent": {"F 2p": 99, "the rest": 1}, "shares_of_the_lowest_empty_state_percent": {"Zr 4d": 25, "F 2p": 5, "the rest": 70}}, "ground_state": {"method": "r²SCAN", "program": "our DFT code", "energy_above_hull_meV_per_atom": 44, "magnetic_order": "none"}, "notes_on_the_results": {"notes": ["The highest energy at which Rb 4p holds most of the states is −6.07 eV, and the next band begins 3.80 eV above that. The highest energy at which K 3p holds most of the states is −8.87 eV, and the next band begins 2.65 eV above that."]}, "run_times": {"this_property": ["Our DFT code, r²SCAN single point with density of states (18 atoms, 75 k-points, 600-point k-mesh for the density of states): 26 s on 16 vCPUs (Intel Xeon)."]}}